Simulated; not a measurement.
{"formula": "BiB3O6", "space_group": "C2", "property": "the electronic and static permittivities, Born charges and optical vibrations at Γ", "method": {"name": "the dielectric response, starting from the crystal as relaxed in BLYP", "program": "our DFT code", "run_in": "BLYP", "as_run": ["Our DFT code calculated the response to a field and the vibrations at Γ by perturbation theory in BLYP, for the relaxed crystal."], "by_quantity": ["birefringence: BLYP, of the electrons alone, at long wavelengths; in size", "refractive index: BLYP, of the electrons alone, at long wavelengths"], "in_general": "Perturbation theory gives the electronic permittivity and, except in most magnets, the Born charges. Where it can't take the ground state's functional, another stands in. Harmonic vibrations give the ions' part. Against measurements, r²SCAN's electronic permittivity was typically 5% off (HSE06's 2%), at worst 31% high or 66% low, and the top frequency 3%. Across 120 crystals, r²SCAN's static permittivity was typically 4% off below 20, and 21% above. Our DFT code gives the electrons' response and force constants. A repeat uses VASP. Our own scripts take slopes where runs give only forces or Berry phases, impose symmetry and sum rules, find the modes, and apply Gonze and Lee's formulas."}, "notes": ["Our DFT code calculated the response to a field and the vibrations at Γ by perturbation theory in BLYP, for the relaxed crystal."], "structure": {"cell": {"a": 6.872, "b": 5.731, "c": 6.802, "beta": 104.26}, "sites": [["Bi", "2a", 0, 0, 0], ["B", "2b", 0, 0.7883, 0.5], ["B", "4c", 0.2523, 0.6127, 0.3071], ["O", "4c", 0.0947, 0.9433, 0.6782], ["O", "4c", 0.1559, 0.6398, 0.4554], ["O", "4c", 0.2186, 0.731, 0.124]], "relaxed_in": "BLYP", "starting_structure": "a measured one from the Crystallography Open Database"}, "values": {"electronic_permittivity": 3.26, "static_permittivity": 8.2, "refractive_index": 1.806, "birefringence": 0.185, "lowest_optical_vibration_at_Γ_in_cm⁻¹": 109, "highest_vibration_at_Γ_without_the_longitudinal_shift_in_cm⁻¹": 1419, "highest_vibration_at_Γ_with_the_longitudinal_shift_in_cm⁻¹": 1464}, "notes_on_the_results": {"notes": ["Electronic permittivity ε∞, with the ions held: 3.03 along b, and from 3.05 to 3.71 in the plane of a and c, with a mean of 3.26. Well below the gap and above the vibrations, the mean gives a refractive index of 1.806, and the birefringence is 0.185.", "Born charges in e, as means over directions: Bi +4.00 (principal values +3.43, +3.56 and +5.00), B1 +2.92 (principal values +2.67, +2.76 and +3.32), B2 +2.18 (principal values +0.68, +2.75 and +3.09), O1 −2.01 (principal values −2.95, −2.35 and −0.74), O2 −1.75 (principal values −3.20, −1.26 and −0.79), O3 −1.87 (principal values −3.22, −1.80 and −0.59).", "Static permittivity, with the ions free and the cell held: 5.77 along b, and from 6.81 to 12.0 in the plane of a and c, with a mean of 8.19. Of the 4.93 that the ions add to the mean, 1.43 comes from the vibration at 166 cm⁻¹ (kinetic energy 54% O, 35% Bi and 11% B) and 0.88 from that at 128 cm⁻¹ (51% O, 33% Bi and 16% B). The lowest vibration that adds 0.1 or more is at 109 cm⁻¹ (89% O), and adds 0.39. The polar vibrations' mean frequency, weighted by what each adds and taken over inverse squares, is 177 cm⁻¹.", "Optical vibrations at Γ, without the longitudinal shift, run from 109 to 1419 cm⁻¹, and number 27. The lowest one's kinetic energy is 89% O, and the highest one's 67% B and 33% O. With the field that a long polar wave brings, the highest frequency in any direction is 1464 cm⁻¹."]}, "run_times": {"this_calculation": ["Our DFT code, BLYP DFPT Γ-point phonons, permittivity and Born charges with their ground state (10 atoms, 75 k-points, 144-point k-mesh for the field's response in a reduced basis): 62 s on 16 vCPUs (AMD EPYC)."]}}